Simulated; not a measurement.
{"formula": "Na4LiCe3O8", "space_group": "R-3m", "property": "electric field gradients and quadrupole couplings", "method": {"name": "r²SCAN+U (U = 1 eV on Ce)", "program": "dft", "known_error": "In our tests on 74 crystals, none a known magnet or with a U, 83 quadrupole couplings lay typically 10% from the measured ones, but small ones can be far off, and in four salts with nearly degenerate d orbitals Fe's Mössbauer splittings were mostly 1.6 to 3 times too large."}, "notes": ["The gradients are for atoms at rest. Vzz is the tensor's principal value of largest size. A coupling is the size of eQVzz/h, for the isotope's tabulated quadrupole moment Q (Stone, IAEA, INDC(NDS)-0833, 2021). A site's number counts its element's sites in the structure's order.", "Spin–orbit coupling is left out, which can move the gradients at and beside Ce. In our tests it moved some heavy elements' by next to nothing, and Bi's in Bi₂Se₃ by over half.", "The gradients are those of the magnetic state, whose order, uneven filling of the orbitals or slight distortion can give a site a gradient or an asymmetry that the structure's symmetry forbids. Where it makes a site's atoms differ, the largest is given. An NQR line leaves out the hyperfine field of that order, which would split it.", "The remaining notes are on the crystal's structure and ground state.", "r²SCAN+U can choose the wrong magnetic order, or give one to a crystal that really has none."], "caution": "Some of these results are doubtful; see the notes after them.", "values": {"sites": {"Na1": {"Vzz_1e21_V_per_m2": -0.28, "asymmetry": 0.0, "Vzz_axis": "along c", "isotope": "23Na", "quadrupole_coupling_size_MHz": 0.703, "highest_NQR_line_MHz": 0.351}, "Na2": {"Vzz_1e21_V_per_m2": -0.09, "asymmetry": 0.27, "Vzz_axis": "at 62° to its shortest bond (to O)", "isotope": "23Na", "quadrupole_coupling_size_MHz": 0.232, "highest_NQR_line_MHz": 0.118}, "Li": {"Vzz_1e21_V_per_m2": 0.06, "asymmetry": 0.0, "isotope": "7Li", "quadrupole_coupling_size_MHz": 0.057, "highest_NQR_line_MHz": 0.028}, "Ce": {"Vzz_1e21_V_per_m2": null}, "O1": {"Vzz_1e21_V_per_m2": 0.52, "asymmetry": 0.0, "isotope": "17O", "quadrupole_coupling_size_MHz": 0.324, "highest_NQR_line_MHz": 0.097}, "O2": {"Vzz_1e21_V_per_m2": -1.05, "asymmetry": 0.5, "isotope": "17O", "quadrupole_coupling_size_MHz": 0.651, "highest_NQR_line_MHz": 0.187}}}, "structure": {"cell": {"a": 6.933, "c": 16.442}, "sites": [["Na", "3a", 0, 0, 0], ["Na", "9e", 0.5, 0, 0], ["Li", "3b", 0, 0, 0.5], ["Ce", "9d", 0.5, 0, 0.5], ["O", "6c", 0, 0, 0.2417], ["O", "18h", 0.1578, 0.8422, 0.0951]], "relaxed_in": "r²SCAN+U (U = 1 eV on Ce)", "starting_structure": "a calculated one from the Alexandria database"}, "ground_state": {"method": "r²SCAN+U", "program": "dft", "energy_above_hull_meV_per_atom": 67, "magnetic_order": "ferromagnetic", "kind_of_order_is_decided_in_this_method": false}, "notes_on_the_results": {"notes": ["In 10²¹ V/m², Vzz comes out as +17.6 (asymmetry 0.18) at Ce. That isn't given as a value, since the f shell may be partly filled, and this calculation can't be relied on for which of its orbitals are filled.", "At Li, O1 and O2, a coarser mesh of k-points may change the gradient by up to a quarter, or by 0.04 × 10²¹ V/m² where it is small.", "The remaining notes are on the crystal's structure and ground state.", "One compound that might be among its lowest competing phases, Ce₁₆O₂₇ (from the Materials Project, space group P1, with 86 atoms in its primitive cell), went uncalculated, so the energy above the hull may be too low.", "The magnetic order is undecided, since the lowest states are too close to rank with confidence.", "The electrons with a U may settle in several states, and this is the lowest that a search found in this cell.", "The ground state's Fermi level lies about 0.1 eV above a gap of about 2.3 eV, with 1 electron between them for every 16 atoms, and about 0.1 eV below a gap of about 0.7 eV, with 2 holes between them for every 16 atoms.", "The crystal comes out as a metal with its U, which suits insulators: a U favours moments, and an order of charges or orbitals that would open a gap can be missed."]}, "run_times": {"this_property": ["r²SCAN+U single point with electric field gradients, 2 runs (16 atoms, spin-polarised): 30 s (432 k-points) and 2.7 min (1,024 k-points) on 16 vCPUs (Intel Xeon)."]}}